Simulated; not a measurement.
{"formula": "LiNbO3", "space_group": "R3c", "property": "the elastic constants, and the bulk, shear and Young's moduli", "method": {"name": "small strains, starting from the crystal as relaxed in BLYP", "program": "our DFT code", "run_in": "BLYP", "as_run": ["Our DFT code strained the relaxed crystal, in BLYP."], "in_general": "The cell is strained slightly along each independent direction, its atoms are relaxed, and the elastic constants are read from the stresses, in the ground state's own method and magnetic order. The moduli are Hill's means for a dense polycrystal at 0 K. They say how a perfect crystal gives at first, and nothing of when it yields or breaks. Our DFT code, VASP or ABINIT gives the forces and stresses, and our own scripts fit the constants to them. Outside our DFT code they also relax the atoms, and they correct VASP's stress for its cutoff."}, "notes": ["Our DFT code strained the relaxed crystal, in BLYP."], "values": {"bulk_modulus_in_GPa": 97, "shear_modulus_in_GPa": 52, "Young's_modulus_in_GPa": 133}, "structure": {"cell": {"a": 5.234, "c": 14.166}, "sites": [["Li", "6a", 0, 0, 0], ["Nb", "6a", 0, 0, 0.2205], ["O", "18b", 0.0471, 0.3405, 0.2834]], "relaxed_in": "BLYP", "starting_structure": "a measured one from the Crystallography Open Database"}, "notes_on_the_results": {"notes": ["Elastic constants in GPa (atoms relaxed under strains of about 1%, x along a and y in the plane of a and b): C₁₁ = 173, C₁₂ = 55.8, C₁₃ = 53.7, C₃₃ = 206, C₄₄ = 43.1, C₁₄ = 12.8.", "A polycrystal, by Hill's mean: bulk modulus 97.3 GPa, shear modulus 52.3 GPa, Young's modulus 133 GPa, Poisson's ratio 0.27."]}, "run_times": {"this_calculation": ["Our DFT code, BLYP relaxation in a fixed cell for the elastic constants, 5 runs (10 atoms, 196 k-points): from 3 s (1 step) to 46 s (8 steps) on 4 vCPUs (AMD EPYC), summing to 2.6 min."]}}